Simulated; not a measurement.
{"formula": "CaTiSi2O7", "space_group": "C2", "property": "orbital make-up of the electronic states", "method": {"name": "r²SCAN, with Löwdin's projections of the states", "program": "our DFT code", "known_error": "In our tests on 61 crystals, our DFT code and VASP agreed within 0.05 eV on a centre and 1 point on a share nine times in ten, but another choice of orbitals often changes a share by 10 to 60% of itself, and typically moves a centre by 0.1 eV, or by 0.3 for an early metal's d and 0.7 for a metal's p."}, "notes": ["Our DFT code projects the states on free atoms' orbitals, made orthogonal by Löwdin's method, and our own script averages over energy, so counts and shares are approximate.", "A shell's centre is the mean energy of the middle 80% of its filled states, over all its element's atoms, and its marks are the means around their 10% and 90% points. Its count includes its share of the bonds, so a formally empty shell has one too.", "What a shell has below the lowest energy that is counted, as in the 2s bands of N, O and F, is left out, so its count can be short.", "Energies are from the valence-band top, and states are counted down to −12 eV. A shell may have gaps between its marks, so its centre is a mean and needn't be a level. Weight in a distant band can pull a mark far out, and the centre too.", "The shares of the highest filled and the lowest empty state are means over any states that are degenerate with them. Those within 0.3 eV can differ, since a flatter band nearby can outweigh that state.", "The rest of the states lies in shells that aren't named, such as most elements' outer s, or in no orbital, as between the atoms. Most metals' empty p shells aren't projected on, so their neighbours' counts and shares take in part of that weight.", "The empty d shell of Ca is projected on for the shares, and not for the counts.", "The d shell of Ca is wide enough to take in part of the neighbours' states, so its weight in the filled states can be too high.", "The remaining notes are on the crystal's structure and ground state.", "In a wide-gap oxide of Ti, V, Nb, Ta, Mo or W, the gap in r²SCAN is typically 0 to 15% below the measured edge of absorption, by our tests."], "structure": {"cell": {"a": 6.72, "b": 8.293, "c": 4.595, "beta": 100.71}, "sites": [["Ca", "2a", 0, 0, 0], ["Ti", "2a", 0, 0.602, 0], ["Si", "4c", 0.2143, 0.2764, 0.4229], ["O", "2b", 0, 0.2046, 0.5], ["O", "4c", 0.1246, 0.7859, 0.2725], ["O", "4c", 0.1714, 0.4449, 0.2384], ["O", "4c", 0.2207, 0.6378, 0.7932]], "relaxed_in": "r²SCAN", "starting_structure": "a calculated one from the Alexandria database"}, "values": {"filled_shells": {"Ti 3d": {"electrons_per_atom": 1.9, "centre_eV": -3.35, "lower_mark_eV": -5.4, "upper_mark_eV": -1.3}, "Si 3p": {"electrons_per_atom": 0.9, "centre_eV": -4.2, "lower_mark_eV": -6.0, "upper_mark_eV": -2.0}, "O 2p": {"electrons_per_atom": 5.1, "centre_eV": -2.52, "lower_mark_eV": -5.4, "upper_mark_eV": -0.5}}, "shares_within_0.3_eV_of_the_valence_band_top_percent": {"O 2p": 96, "Ca 3d": 1, "Si 3p": 1, "Ti 3d": 1, "the rest": 1}, "shares_within_0.3_eV_of_the_conduction_band_bottom_percent": {"Ti 3d": 82, "O 2p": 12, "Si 3p": 2, "Ca 3d": 1, "the rest": 3}, "shares_of_the_highest_filled_state_percent": {"O 2p": 98, "Si 3p": 1, "Ca 3d": 1, "the rest": 1}, "shares_of_the_lowest_empty_state_percent": {"Ti 3d": 84, "O 2p": 9, "Si 3p": 3, "Ca 3d": 1, "the rest": 3}}, "ground_state": {"method": "r²SCAN", "program": "our DFT code", "energy_above_hull_meV_per_atom": 29, "magnetic_order": "none"}, "run_times": {"this_property": ["Our DFT code, r²SCAN single point with density of states, 2 runs (11 atoms, 150 k-points, 1,452-point k-mesh for the density of states): 24 to 27 s each on 16 vCPUs (AMD EPYC).", "Of these, the runs added for the analysis of the shells (methods run: r²SCAN) used 6.4 vCPU-minutes.", "Of these, the runs added for the analysis of the band edges (methods run: r²SCAN) used 7.2 vCPU-minutes.", "A calculation may also rest on runs that weren't added for it."]}}